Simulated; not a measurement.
{"material": "amorphous SiO₂/largely crystalline HfO₂ with an oxide layer of 50% B and 50% La", "family": "dipole layers between amorphous silica and largely crystalline hafnia", "design": {"dopant": "B", "codopant": "La", "share": 50}, "added_cations_1e14_per_cm2": {"B": 3.63, "La": 3.63}, "method": "Learned potentials made this structure. NEP89 quenched the two films, and PET-MAD relaxed them, and then, with every mass set to 25 u, melted the middle of the stack at 5000 K, held it at 3200 K for 4.5 ps, cooled it to 1400 K in 9 ps and then to 100 K, and relaxed it. r²SCAN at 500 eV (PAW, Γ point, dipole correction) then relaxed it for up to 12 steps, towards 0.12 eV/Å. Atoms tagged 0 stayed where the potentials put them, and those tagged 2 moved as one body. The undoped stacks' and crystalline oxides' values were calculated beforehand in the DFT code, with the same PAW files. A threshold shift is the vacuum step of a blank, which is the same stack with a layer of HfO₂, less this stack's.", "check_against_measurements": "This method missed its check: for six elements, differences between mean shifts were 0.32 V off, where 0.25 was allowed and predicting no change gives 0.44. That supports a large change's direction, and not its size. The other quantities are unchecked.", "limits": "There is no silicon channel, gate metal or fixed charge, and the layer was put at the interface by hand. The potentials have no explicit long-range electrostatics. PET-MAD's energies favour large dipoles more than r²SCAN's do, so it probably exaggerates differences between layers. The slab's free faces can set its gap. The melt's height is fixed by an assumed volume for each oxide, which the added thickness mostly repeats.", "note": "This is one small glass. Its step scatters from glass to glass by 0.6 to 1.2 V, depending on the layer, so only the mean of many is a prediction. A state's shares are as the DFT code divides it among the atoms, and another division would give other shares.", "zero_of_the_shifts": "The blank only adds HfO₂ to HfO₂, which should shift nothing, yet its vacuum step lies 0.26 ± 0.05 V from that of the stack with no layer, for an unknown cause. So the zero of these shifts is unsure by about that much, and those from the blank were mostly more negative than the measured ones.", "threshold_shift_of_all_cells_V": {"mean": -0.439, "standard_error": 0.071, "cells": 127, "mean_from_the_stack_with_no_layer": -0.179}, "r2SCAN": {"vacuum_step_hafnia_less_silica_eV": -0.915, "slab_gap_eV": 4.435, "highest_filled_state_shares": {"O": 0.94, "Si": 0.04, "Hf": 0.0, "B": 0.0, "La": 0.02}, "lowest_empty_state_shares": {"O": 0.41, "Si": 0.0, "Hf": 0.58, "B": 0.0, "La": 0.01}, "threshold_shift_V": -0.71, "largest_force_left_eV_per_angstrom": 0.089, "dopants": {"B": {"effective_coordination_number": 3.04, "oxygen_bond_angstrom": 1.386, "share_of_its_oxygens_on_Si": 0.42, "share_of_its_oxygens_on_Hf": 0.33}, "La": {"effective_coordination_number": 5.05, "oxygen_bond_angstrom": 2.418, "share_of_its_oxygens_on_Si": 0.32, "share_of_its_oxygens_on_Hf": 0.47}}, "Si_O_Si_bridges": 44, "oxygens_on_one_Si": 8, "O_O_bonds": 0}, "structure_from_the_learned_potentials": {"cell_angstrom": [10.5, 10.5, 29.0], "elements": "O Si O O O O O O O O O O O Si Si Si O O Si Si O O O O Si Si O Si Si O Si O Si O O O O Si O Si Si O O O Si O O O O O Si O O O O O O O Si O Si O Si O O Si Si Si Si O O O O Hf O O O Hf O O O Hf O O Hf O O Hf Hf O O Hf O O O O Hf O O O O Hf Hf O Hf O Hf Hf O Hf O O O Hf O O Hf O O Hf O O O Hf Hf O Hf O O O O Hf Hf O O Hf O O O O O Hf O O B La La O O La B O O O O B O O O O O B La O", "tags": "10011000111011110011001000001110011011000111110101101001111000011100110012112122211122112221111112212122222121121222112122112111221221122111222111111111111111111111", "positions_angstrom": [[0.296, 0.447, 9.663], [8.002, 7.991, 6.119], [7.133, 3.147, 7.489], [7.901, 6.585, 9.546], [1.076, 6.212, 10.644], [8.863, 3.274, 5.582], [6.727, 7.056, 5.732], [1.797, 2.548, 8.568], [8.526, 0.349, 11.168], [5.02, 6.119, 13.054], [2.194, 5.485, 13.013], [3.029, 1.208, 6.654], [0.127, 2.771, 10.677], [5.328, 10.136, 12.286], [9.992, 3.008, 12.188], [3.496, 6.475, 12.714], [7.755, 9.486, 5.457], [6.931, 1.698, 5.233], [6.257, 5.302, 12.237], [3.555, 9.05, 14.599], [6.109, 5.636, 7.865], [7.339, 0.576, 7.593], [10.254, 4.618, 12.408], [2.779, 5.827, 8.47], [5.842, 5.8, 6.278], [6.678, 1.872, 8.36], [9.803, 2.257, 8.037], [6.895, 0.259, 6.034], [4.252, 8.824, 9.54], [0.243, 7.102, 13.086], [0.784, 5.822, 12.208], [10.271, 7.116, 8.25], [10.006, 3.238, 6.719], [10.406, 9.53, 14.455], [4.566, 9.664, 10.92], [5.298, 10.439, 6.036], [5.978, 5.282, 10.614], [7.482, 1.581, 11.353], [10.113, 4.796, 7.165], [2.876, 5.554, 6.87], [8.895, 7.682, 8.908], [7.075, 2.095, 9.88], [8.371, 2.723, 12.082], [4.374, 10.129, 13.615], [9.846, 10.083, 10.647], [9.177, 9.687, 18.048], [8.03, 8.326, 7.703], [3.534, 6.446, 11.092], [1.516, 6.285, 6.285], [5.864, 9.64, 18.083], [10.18, 8.612, 13.193], [4.183, 9.732, 8.202], [6.104, 1.054, 12.047], [0.881, 2.665, 6.07], [4.234, 6.1, 6.147], [9.297, 8.759, 9.972], [3.144, 7.803, 13.586], [2.728, 8.209, 9.566], [2.472, 6.634, 9.865], [3.01, 3.944, 6.677], [10.464, 6.344, 6.826], [6.355, 4.455, 5.462], [4.367, 0.51, 7.24], [0.037, 2.184, 13.456], [2.227, 9.942, 14.902], [6.31, 6.289, 9.354], [2.219, 2.569, 6.989], [7.271, 3.165, 5.877], [0.388, 2.032, 9.256], [5.392, 7.654, 9.404], [9.401, 7.14, 5.82], [5.075, 1.674, 8.142], [5.805, 1.825, 18.08], [9.269, 10.123, 23.34], [7.542, 9.956, 19.961], [0.508, 10.001, 19.805], [5.768, 8.659, 21.946], [9.3, 5.864, 19.623], [2.269, 0.882, 21.759], [2.27, 3.408, 21.948], [7.519, 0.916, 23.715], [7.541, 8.479, 18.507], [4.126, 8.525, 16.006], [7.518, 4.766, 19.877], [7.518, 7.541, 22.236], [4.017, 6.167, 23.707], [7.557, 6.31, 12.387], [3.971, 3.29, 18.472], [2.269, 10.124, 23.341], [4.02, 8.975, 23.767], [9.267, 0.877, 21.756], [5.79, 0.499, 19.676], [4.048, 2.021, 20.061], [8.526, 8.284, 13.313], [3.636, 5.264, 15.519], [7.503, 7.271, 20.119], [7.595, 3.292, 18.467], [4.019, 0.917, 23.711], [2.269, 8.657, 21.949], [4.067, 9.97, 19.818], [5.77, 6.133, 21.754], [2.275, 5.89, 19.642], [4.019, 2.292, 22.24], [9.269, 3.402, 21.951], [5.769, 4.876, 23.336], [7.516, 3.727, 23.766], [4.017, 7.543, 22.238], [0.473, 3.258, 18.304], [7.518, 8.975, 23.763], [4.086, 8.519, 18.179], [2.301, 4.449, 18.032], [0.52, 3.724, 23.766], [9.219, 1.927, 18.037], [5.77, 10.126, 23.34], [9.27, 8.654, 21.948], [0.516, 6.165, 23.716], [9.286, 0.598, 19.603], [5.88, 7.127, 18.044], [9.272, 6.126, 21.755], [2.287, 0.554, 19.602], [2.263, 6.131, 21.757], [4.019, 3.726, 23.766], [0.563, 7.282, 20.042], [0.492, 8.553, 18.296], [0.518, 7.537, 22.241], [9.253, 7.206, 18.142], [5.758, 5.876, 19.613], [4.041, 7.285, 19.988], [0.519, 8.974, 23.767], [7.518, 6.168, 23.707], [4.564, 2.613, 16.283], [2.268, 4.875, 23.339], [7.518, 2.289, 22.241], [2.289, 7.082, 18.022], [4.014, 4.742, 19.889], [0.519, 2.289, 22.24], [5.769, 3.409, 21.945], [0.634, 3.268, 16.237], [5.765, 4.375, 18.059], [0.512, 2.012, 20.014], [5.771, 0.883, 21.759], [9.269, 4.874, 23.34], [0.517, 0.914, 23.711], [0.533, 4.748, 19.781], [5.799, 2.278, 16.747], [1.738, 5.936, 15.988], [2.239, 1.837, 15.562], [7.784, 10.443, 14.165], [2.344, 1.922, 18.049], [9.195, 1.385, 15.339], [7.552, 9.387, 13.434], [7.019, 2.708, 16.294], [0.556, 0.373, 16.223], [9.234, 4.434, 18.06], [6.487, 9.052, 12.651], [7.8, 6.942, 13.557], [0.138, 9.504, 11.933], [7.44, 6.662, 14.777], [7.518, 2.022, 20.065], [6.322, 4.061, 13.22], [0.851, 8.379, 16.272], [0.887, 9.612, 15.54], [5.816, 4.992, 15.366], [2.337, 9.625, 18.132]]}, "structure_after_r2SCAN": {"cell_angstrom": [10.5, 10.5, 29.0], "elements": "O Si O O O O O O O O O O O Si Si Si O O Si Si O O O O Si Si O Si Si O Si O Si O O O O Si O Si Si O O O Si O O O O O Si O O O O O O O Si O Si O Si O O Si Si Si Si O O O O Hf O O O Hf O O O Hf O O Hf O O Hf Hf O O Hf O O O O Hf O O O O Hf Hf O Hf O Hf Hf O Hf O O O Hf O O Hf O O Hf O O O Hf Hf O Hf O O O O Hf Hf O O Hf O O O O O Hf O O B La La O O La B O O O O B O O O O O B La O", "tags": "10011000111011110011001000001110011011000111110101101001111000011100110012112122211122112221111112212122222121121222112122112111221221122111222111111111111111111111", "positions_angstrom": [[0.364, 0.432, 9.588], [8.002, 7.991, 6.119], [7.133, 3.147, 7.489], [7.938, 6.558, 9.521], [1.122, 6.249, 10.625], [8.863, 3.274, 5.582], [6.727, 7.056, 5.732], [1.797, 2.548, 8.568], [8.717, 0.413, 11.211], [5.229, 6.192, 12.881], [2.311, 5.445, 12.926], [3.029, 1.208, 6.654], [0.171, 2.798, 10.608], [5.486, 10.166, 12.148], [10.12, 3.006, 12.134], [3.659, 6.394, 12.619], [7.755, 9.486, 5.457], [6.931, 1.698, 5.233], [6.386, 5.258, 12.106], [3.678, 9.056, 14.288], [6.109, 5.636, 7.865], [7.339, 0.576, 7.593], [10.374, 4.606, 12.4], [2.779, 5.827, 8.47], [5.842, 5.8, 6.278], [6.678, 1.872, 8.36], [9.803, 2.257, 8.037], [6.895, 0.259, 6.034], [4.312, 8.825, 9.524], [0.376, 7.071, 13.095], [0.889, 5.813, 12.174], [10.271, 7.116, 8.25], [10.006, 3.238, 6.719], [10.448, 9.579, 14.268], [4.675, 9.76, 10.804], [5.298, 10.439, 6.036], [6.052, 5.202, 10.509], [7.63, 1.62, 11.328], [10.113, 4.796, 7.165], [2.876, 5.554, 6.87], [8.895, 7.682, 8.908], [7.194, 2.09, 9.847], [8.494, 2.758, 12.092], [4.535, 10.194, 13.45], [9.941, 10.068, 10.59], [9.438, 9.678, 17.559], [8.03, 8.326, 7.703], [3.632, 6.254, 10.997], [1.516, 6.285, 6.285], [6.145, 9.591, 17.625], [10.297, 8.581, 13.054], [4.183, 9.732, 8.202], [6.257, 1.084, 11.994], [0.881, 2.665, 6.07], [4.234, 6.1, 6.147], [9.225, 8.814, 9.935], [3.285, 7.827, 13.266], [2.807, 8.193, 9.64], [2.537, 6.612, 9.867], [3.01, 3.944, 6.677], [10.464, 6.344, 6.826], [6.355, 4.455, 5.462], [4.367, 0.51, 7.24], [0.265, 2.114, 13.293], [2.328, 9.936, 14.464], [6.347, 6.284, 9.329], [2.219, 2.569, 6.989], [7.271, 3.165, 5.877], [0.403, 2.019, 9.222], [5.448, 7.657, 9.398], [9.401, 7.14, 5.82], [5.075, 1.674, 8.142], [6.047, 1.773, 17.601], [9.572, 10.087, 22.862], [7.832, 9.904, 19.484], [0.774, 9.978, 19.356], [6.071, 8.624, 21.469], [9.586, 5.837, 19.158], [2.571, 0.846, 21.282], [2.572, 3.372, 21.47], [7.822, 0.881, 23.238], [7.827, 8.442, 18.008], [4.303, 8.547, 15.658], [7.812, 4.727, 19.423], [7.82, 7.505, 21.759], [4.32, 6.131, 23.23], [7.734, 6.207, 12.232], [4.242, 3.243, 18.034], [2.572, 10.089, 22.864], [4.323, 8.939, 23.29], [9.57, 0.841, 21.279], [6.08, 0.455, 19.201], [4.338, 1.975, 19.603], [8.654, 8.25, 13.056], [3.813, 5.422, 15.079], [7.791, 7.236, 19.626], [7.888, 3.264, 18.015], [4.322, 0.881, 23.234], [2.572, 8.622, 21.471], [4.362, 9.936, 19.375], [6.072, 6.098, 21.277], [2.574, 5.849, 19.193], [4.321, 2.256, 21.763], [9.571, 3.367, 21.474], [6.072, 4.84, 22.859], [7.818, 3.691, 23.289], [4.32, 7.507, 21.76], [0.78, 3.242, 17.871], [7.82, 8.939, 23.285], [4.352, 8.494, 17.77], [2.596, 4.428, 17.615], [0.823, 3.688, 23.289], [9.5, 1.906, 17.577], [6.072, 10.09, 22.862], [9.573, 8.618, 21.471], [0.819, 6.129, 23.239], [9.558, 0.556, 19.137], [6.158, 7.054, 17.546], [9.575, 6.091, 21.278], [2.572, 0.533, 19.145], [2.566, 6.095, 21.28], [4.322, 3.69, 23.288], [0.845, 7.246, 19.596], [0.781, 8.529, 17.885], [0.821, 7.502, 21.764], [9.56, 7.174, 17.675], [6.051, 5.838, 19.156], [4.345, 7.242, 19.527], [0.822, 8.938, 23.29], [7.821, 6.132, 23.23], [4.82, 2.665, 15.84], [2.571, 4.839, 22.862], [7.82, 2.254, 21.764], [2.543, 7.068, 17.602], [4.313, 4.7, 19.448], [0.822, 2.253, 21.763], [6.071, 3.373, 21.468], [0.968, 3.349, 15.824], [6.048, 4.336, 17.64], [0.806, 1.977, 19.549], [6.074, 0.847, 21.282], [9.572, 4.838, 22.862], [0.819, 0.879, 23.234], [0.821, 4.719, 19.328], [6.051, 2.289, 16.296], [1.853, 5.894, 15.618], [2.457, 1.859, 15.069], [7.809, 10.293, 14.104], [2.634, 1.902, 17.597], [9.347, 1.223, 15.136], [7.641, 9.311, 13.267], [7.284, 2.715, 15.873], [0.85, 0.389, 15.949], [9.524, 4.408, 17.61], [6.606, 9.023, 12.422], [7.996, 6.894, 13.363], [0.317, 9.383, 11.761], [7.706, 6.673, 14.608], [7.806, 1.976, 19.586], [6.372, 4.012, 13.064], [1.101, 8.376, 15.878], [1.084, 9.649, 15.224], [5.994, 5.09, 15.195], [2.619, 9.599, 17.722]]}, "run_times": ["melt and quench of 2 cells with the learned potential PET-MAD, 64 runs (164 atoms): 2,577 to 6,967 s each on 4 vCPUs (AMD EPYC, Intel Xeon).", "r²SCAN relaxation, 128 runs (164 atoms): 108 to 1,309 s each on 16 vCPUs (AMD EPYC, Intel Xeon).", "HSE06 single point, 4 runs (164 atoms): 462 to 639 s each on 16 vCPUs (AMD EPYC)."]}